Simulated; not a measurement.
{"material": "SrSnO₃/CaZrO₃ on PrScO₃(001)", "family": "junctions of perovskite oxides", "design": {"substrate": "PrScO3", "face": "001", "first": "SrSnO3", "second": "CaZrO3"}, "junction": "SrSnO₃/CaZrO₃ on PrScO₃(001)", "structure": "perovskite", "substrate": "PrScO₃", "face": "(001)", "method": {"program": "dft", "version": "0.2.0 for most permittivities and relaxations of superlattices", "settings": "PAW at 520 eV. Each layer is relaxed in r²SCAN as a strained bulk crystal. Its band edges are those of a dielectric-dependent hybrid, which is PBE0 with its share of exact exchange set once to the inverse of the layer's electronic permittivity in r²SCAN. r²SCAN adds the shifts from a finer k-mesh and from spin–orbit coupling. The potentials at the atoms of an r²SCAN superlattice line up the two layers, whose middles are held while the interfaces relax, and the barriers are the mean of its two interfaces'."}, "check_against_measurements": {"summary": "The barrier for holes was compared with five measured junctions (Schafranek et al., 2011; Treske et al., 2015; Baniecki et al., 2017; Kim et al., 2019; Hoffmann et al., 2026), which are too few for a verdict. Two of the five are photoemission values that their authors think 0.3 and 0.4 eV too small, and two more junctions were left out since laboratories disagree. Its mean error was 0.58 eV in a value, more than the measured values' mean size of 0.34 eV, and 0.43 eV in a change between two junctions, which beats predicting no change (0.73 eV) only through one of the five. Two barriers calculated as 1.1 eV were measured as 0.16 and 0.30 eV, and one calculated as −0.54 eV as 0.15 eV. HSE06, which hadn't been chosen beforehand, did better on the same five, with 0.37 eV in a value and 0.16 eV in a change. The barrier for electrons did worse than predicting no change, with a mean error of 1.2 eV on six junctions, whose values were derived from valence offsets and gaps, or from tunnelling fits that their authors call underestimates (Kim et al., 2017 and 2019; Cho et al., 2021). Alloys and the gaps are unchecked.", "properties": {"barrier for holes": {"bar": "missed, with too few cases, an error in a change of 0.43 eV, against a bar of 0.35 and 0.73 for predicting no change, and an error in a value of 0.58 eV, against a bar of 0.17", "least_change_taken_as_resolved": "0.75 eV"}}, "failed": {"barrier for electrons": "an error in a change of 0.83 eV, against a bar of 0.13 and 0.27 for predicting no change"}}, "warnings": "An alloy is one small ordered cell, the interfaces are undoped, and the atoms don't vibrate. Whether a layer could be grown, or would relax its strain, separate or take another structure, is untested. Each bulk layer keeps a centre of inversion, so a ferroelectric is calculated unpolarised. The superlattice's free planes can polarise. In five junctions with a titanate, barring their moves in the plane changed the r²SCAN line-up by up to 0.05 eV. Relaxed in the DFT code's r²SCAN, eleven alloys' lattice constants lay from 0.1% below to 0.8% above the interpolated ones, so an alloy's strains can be out by that much. Two B cations in equal amounts are in rock-salt order, whose gap may be far from a random alloy's. The layers share an AO plane at one interface and a BO₂ plane at the other, and the barriers are the mean of the two. Those planes leave no charge even where the cations' valences differ, so any electron gas is left out.", "definitions": "The barrier for electrons is the second layer's conduction edge less the first's, and that for holes is the first's valence edge less the second's. Of the four methods, the last is the result, and the only one that the check against measurements speaks of. The substrate only sets the lattice in the plane. Strain is positive under tension, against a lattice that in an alloy is interpolated linearly between calculated ones.", "barriers_from_the_first_layer_into_the_second_eV": {"r²SCAN": {"electrons": 1.782, "holes": 0.012}, "HSE06": {"electrons": 2.014, "holes": -0.075}, "dielectric-dependent hybrid": {"electrons": 1.994, "holes": -0.191}, "that hybrid with spin–orbit coupling": {"electrons": 1.988, "holes": -0.201}}, "calculated_alignment": "staggered (type II)", "layers": [{"material": "SrSnO₃", "is_an_ordered_model_of_an_alloy": false, "strains_along_the_cell_vectors_in_the_plane_percent": [-0.26, -0.26], "principal_strains_in_the_plane_percent": [-0.26, -0.26], "strain_along_the_growth_percent": 0.15, "mean_bonds_A": {"Sn–O": 2.058}, "mean_B_O_B_angles_degrees": {"in the plane": 158.0, "across the plane": 158.5}, "electronic_permittivity_r2scan": 3.97, "share_of_exact_exchange": 0.252, "orbitals_of_the_edges_r2scan": {"valence": {"O 2p": 0.992, "Sr 4p": 0.006}, "conduction": {"O 2s": 0.238, "O 2p": 0.206, "Sn 5s": 0.457, "Sr 4s": 0.008, "Sr 5s": 0.092}}, "gap_eV": {"r²SCAN": 2.667, "HSE06": 3.582, "dielectric-dependent hybrid": 4.326, "that hybrid with spin–orbit coupling": 4.331}, "structure_before_relaxing_A": {"symbols": ["O", "O", "O", "O", "O", "O", "O", "O", "O", "O", "O", "O", "Sn", "Sn", "Sn", "Sn", "Sr", "Sr", "Sr", "Sr"], "cell": [[5.708, 0.0, 0.0], [0.0, 5.708, 0.0], [0.0, 0.0, 8.106755]], "positions": [[1.2843, 1.5697, -0.202657], [4.1383, 1.2843, 0.202657], [1.5697, 4.4237, -0.202657], [4.4237, 4.1383, 0.202657], [0.285416, 0.0, 2.026689], [2.568584, 2.854, 2.026689], [1.2843, 1.5697, 4.256035], [4.1383, 1.2843, 3.85072], [1.5697, 4.4237, 4.256035], [4.4237, 4.1383, 3.85072], [-0.285416, 0.0, 6.080067], [3.139416, 2.854, 6.080067], [0.0, 0.0, 0.0], [2.854, 2.854, 0.0], [0.0, 0.0, 4.053378], [2.854, 2.854, 4.053378], [2.854, 0.0, 2.026689], [0.0, 2.854, 2.026689], [2.854, 0.0, 6.080067], [0.0, 2.854, 6.080067]]}, "structure_after_relaxing_A": {"symbols": ["O", "O", "O", "O", "O", "O", "O", "O", "O", "O", "O", "O", "Sn", "Sn", "Sn", "Sn", "Sr", "Sr", "Sr", "Sr"], "cell": [[5.708, 0.0, 0.0], [0.0, 5.708, 0.0], [0.0, 0.0, 8.106422]], "positions": [[1.233996, 1.618288, 7.82329], [4.087996, 1.235712, 0.283132], [1.620004, 4.472288, 7.82329], [4.474004, 4.089712, 0.283132], [0.377557, 0.073893, 2.026605], [2.476443, 2.927893, 2.026605], [1.233996, 1.618288, 4.336343], [4.087996, 1.235712, 3.770079], [1.620004, 4.472288, 4.336343], [4.474004, 4.089712, 3.770079], [5.330443, -0.073893, 6.079816], [3.231557, 2.780107, 6.079816], [0.0, 0.0, -0.0], [2.854, 2.854, -0.0], [0.0, 0.0, 4.053211], [2.854, 2.854, 4.053211], [2.884864, -0.151846, 2.026605], [-0.030864, 2.702154, 2.026605], [2.823136, 0.151846, 6.079816], [0.030864, 3.005846, 6.079816]]}}, {"material": "CaZrO₃", "is_an_ordered_model_of_an_alloy": false, "strains_along_the_cell_vectors_in_the_plane_percent": [0.65, 0.65], "principal_strains_in_the_plane_percent": [0.65, 0.65], "strain_along_the_growth_percent": -0.42, "mean_bonds_A": {"Zr–O": 2.104}, "mean_B_O_B_angles_degrees": {"in the plane": 146.8, "across the plane": 143.8}, "electronic_permittivity_r2scan": 4.26, "share_of_exact_exchange": 0.235, "orbitals_of_the_edges_r2scan": {"valence": {"O 2p": 0.99, "Zr 4p": 0.009}, "conduction": {"O 2p": 0.03, "Zr 4d": 0.969}}, "gap_eV": {"r²SCAN": 4.46, "HSE06": 5.521, "dielectric-dependent hybrid": 6.129, "that hybrid with spin–orbit coupling": 6.118}, "structure_before_relaxing_A": {"symbols": ["O", "O", "O", "O", "O", "O", "O", "O", "O", "O", "O", "O", "Zr", "Zr", "Zr", "Zr", "Ca", "Ca", "Ca", "Ca"], "cell": [[5.708, 0.0, 0.0], [0.0, 5.708, 0.0], [0.0, 0.0, 7.988767]], "positions": [[1.2843, 1.5697, -0.199719], [4.1383, 1.2843, 0.199719], [1.5697, 4.4237, -0.199719], [4.4237, 4.1383, 0.199719], [0.2854, 0.0, 1.997192], [2.5686, 2.854, 1.997192], [1.2843, 1.5697, 4.194103], [4.1383, 1.2843, 3.794664], [1.5697, 4.4237, 4.194103], [4.4237, 4.1383, 3.794664], [-0.2854, 0.0, 5.991576], [3.1394, 2.854, 5.991576], [0.0, 0.0, 0.0], [2.854, 2.854, 0.0], [0.0, 0.0, 3.994384], [2.854, 2.854, 3.994384], [2.854, 0.0, 1.997192], [0.0, 2.854, 1.997192], [2.854, 0.0, 5.991576], [0.0, 2.854, 5.991576]]}, "structure_after_relaxing_A": {"symbols": ["O", "O", "O", "O", "O", "O", "O", "O", "O", "O", "O", "O", "Zr", "Zr", "Zr", "Zr", "Ca", "Ca", "Ca", "Ca"], "cell": [[5.708, 0.0, 0.0], [0.0, 5.708, 0.0], [0.0, 0.0, 7.986708]], "positions": [[1.143794, 1.709386, 7.53756], [3.997794, 1.144614, 0.449148], [1.710206, 4.563386, 7.53756], [4.564206, 3.998614, 0.449148], [0.610417, 0.232296, 1.996677], [2.243583, 3.086296, 1.996677], [1.143794, 1.709386, 4.442502], [3.997794, 1.144614, 3.544206], [1.710206, 4.563386, 4.442502], [4.564206, 3.998614, 3.544206], [5.097583, -0.232296, 5.990031], [3.464417, 2.621704, 5.990031], [0.0, 0.0, -0.0], [2.854, 2.854, -0.0], [0.0, 0.0, 3.993354], [2.854, 2.854, 3.993354], [2.914879, -0.260516, 1.996677], [-0.060879, 2.593484, 1.996677], [2.793121, 0.260516, 5.990031], [0.060879, 3.114516, 5.990031]]}}], "superlattice": {"thicknesses_A": {"CaZrO₃": 22.0, "SrSnO₃": 26.3}, "atoms_held": [1, 3, 6, 8, 11, 14, 17, 20, 23, 26, 29, 31, 34, 36, 39, 42, 45, 48, 51, 53, 56, 59, 63, 66, 70, 73, 76, 79, 82, 85, 89, 92, 95, 98, 102, 105, 108, 111, 115, 118], "structure_before_relaxing_A": {"symbols": ["O", "O", "O", "O", "O", "O", "O", "O", "O", "O", "O", "O", "O", "O", "O", "O", "O", "O", "O", "O", "O", "O", "O", "O", "O", "O", "O", "O", "O", "O", "O", "O", "O", "Zr", "Zr", "Zr", "Zr", "Zr", "Zr", "Zr", "Zr", "Zr", "Zr", "Zr", "Ca", "Ca", "Ca", "Ca", "Ca", "Ca", "Ca", "Ca", "Ca", "Ca", "Ca", "O", "O", "O", "O", "O", "O", "O", "O", "O", "O", "O", "O", "O", "O", "O", "O", "O", "O", "O", "O", "O", "O", "O", "O", "O", "O", "O", "O", "O", "O", "O", "O", "O", "O", "O", "O", "O", "O", "O", "Sn", "Sn", "Sn", "Sn", "Sn", "Sn", "Sn", "Sn", "Sn", "Sn", "Sn", "Sn", "Sn", "Sr", "Sr", "Sr", "Sr", "Sr", "Sr", "Sr", "Sr", "Sr", "Sr", "Sr", "Sr", "Sr"], "cell": [[5.708, 0.0, 0.0], [0.0, 5.708, 0.0], [0.0, 0.0, 48.309318]], "positions": [[1.143794, 1.709386, 47.860171], [1.143794, 1.709386, 7.53756], [1.143794, 1.709386, 15.524268], [3.997794, 1.144614, 8.435856], [3.997794, 1.144614, 16.422564], [1.710206, 4.563386, 47.860171], [1.710206, 4.563386, 7.53756], [1.710206, 4.563386, 15.524268], [4.564206, 3.998614, 8.435856], [4.564206, 3.998614, 16.422564], [0.610417, 0.232296, 1.996677], [0.610417, 0.232296, 9.983385], [0.610417, 0.232296, 17.970093], [2.243583, 3.086296, 1.996677], [2.243583, 3.086296, 9.983385], [2.243583, 3.086296, 17.970093], [1.143794, 1.709386, 4.442502], [1.143794, 1.709386, 12.42921], [1.143794, 1.709386, 20.415918], [3.997794, 1.144614, 3.544206], [3.997794, 1.144614, 11.530914], [3.997794, 1.144614, 19.517622], [1.710206, 4.563386, 4.442502], [1.710206, 4.563386, 12.42921], [1.710206, 4.563386, 20.415918], [4.564206, 3.998614, 3.544206], [4.564206, 3.998614, 11.530914], [4.564206, 3.998614, 19.517622], [5.097583, 5.475704, 5.990031], [5.097583, 5.475704, 13.976739], [3.464417, 2.621704, 5.990031], [3.464417, 2.621704, 13.976739], [3.464417, 2.621704, 21.963447], [0.0, 0.0, 0.0], [0.0, 0.0, 7.986708], [0.0, 0.0, 15.973416], [2.854, 2.854, 7.986708], [2.854, 2.854, 15.973416], [0.0, 0.0, 3.993354], [0.0, 0.0, 11.980062], [0.0, 0.0, 19.96677], [2.854, 2.854, 3.993354], [2.854, 2.854, 11.980062], [2.854, 2.854, 19.96677], [2.914879, 5.447484, 1.996677], [2.914879, 5.447484, 9.983385], [2.914879, 5.447484, 17.970093], [5.647121, 2.593484, 1.996677], [5.647121, 2.593484, 9.983385], [5.647121, 2.593484, 17.970093], [2.793121, 0.260516, 5.990031], [2.793121, 0.260516, 13.976739], [0.060879, 3.114516, 5.990031], [0.060879, 3.114516, 13.976739], [0.060879, 3.114516, 21.963447], [1.233996, 1.618288, 23.706921], [1.233996, 1.618288, 31.813343], [1.233996, 1.618288, 39.919765], [4.087996, 1.235712, 24.273185], [4.087996, 1.235712, 32.379607], [4.087996, 1.235712, 40.486029], [4.087996, 1.235712, 0.283132], [1.620004, 4.472288, 23.706921], [1.620004, 4.472288, 31.813343], [1.620004, 4.472288, 39.919765], [4.474004, 4.089712, 24.273185], [4.474004, 4.089712, 32.379607], [4.474004, 4.089712, 40.486029], [4.474004, 4.089712, 0.283132], [0.377557, 0.073893, 26.016658], [0.377557, 0.073893, 34.12308], [0.377557, 0.073893, 42.229502], [2.476443, 2.927893, 26.016658], [2.476443, 2.927893, 34.12308], [2.476443, 2.927893, 42.229502], [1.233996, 1.618288, 28.326396], [1.233996, 1.618288, 36.432818], [1.233996, 1.618288, 44.53924], [4.087996, 1.235712, 27.760132], [4.087996, 1.235712, 35.866554], [4.087996, 1.235712, 43.972976], [1.620004, 4.472288, 28.326396], [1.620004, 4.472288, 36.432818], [1.620004, 4.472288, 44.53924], [4.474004, 4.089712, 27.760132], [4.474004, 4.089712, 35.866554], [4.474004, 4.089712, 43.972976], [5.330443, 5.634107, 21.963447], [5.330443, 5.634107, 30.069869], [5.330443, 5.634107, 38.176291], [5.330443, 5.634107, 46.282713], [3.231557, 2.780107, 30.069869], [3.231557, 2.780107, 38.176291], [3.231557, 2.780107, 46.282713], [0.0, 0.0, 23.990053], [0.0, 0.0, 32.096475], [0.0, 0.0, 40.202897], [2.854, 2.854, 23.990053], [2.854, 2.854, 32.096475], [2.854, 2.854, 40.202897], [2.854, 2.854, 0.0], [0.0, 0.0, 28.043264], [0.0, 0.0, 36.149686], [0.0, 0.0, 44.256108], [2.854, 2.854, 28.043264], [2.854, 2.854, 36.149686], [2.854, 2.854, 44.256108], [2.884864, 5.556154, 26.016658], [2.884864, 5.556154, 34.12308], [2.884864, 5.556154, 42.229502], [5.677136, 2.702154, 26.016658], [5.677136, 2.702154, 34.12308], [5.677136, 2.702154, 42.229502], [2.823136, 0.151846, 21.963447], [2.823136, 0.151846, 30.069869], [2.823136, 0.151846, 38.176291], [2.823136, 0.151846, 46.282713], [0.030864, 3.005846, 30.069869], [0.030864, 3.005846, 38.176291], [0.030864, 3.005846, 46.282713]]}, "structure_after_relaxing_A": {"symbols": ["O", "O", "O", "O", "O", "O", "O", "O", "O", "O", "O", "O", "O", "O", "O", "O", "O", "O", "O", "O", "O", "O", "O", "O", "O", "O", "O", "O", "O", "O", "O", "O", "O", "Zr", "Zr", "Zr", "Zr", "Zr", "Zr", "Zr", "Zr", "Zr", "Zr", "Zr", "Ca", "Ca", "Ca", "Ca", "Ca", "Ca", "Ca", "Ca", "Ca", "Ca", "Ca", "O", "O", "O", "O", "O", "O", "O", "O", "O", "O", "O", "O", "O", "O", "O", "O", "O", "O", "O", "O", "O", "O", "O", "O", "O", "O", "O", "O", "O", "O", "O", "O", "O", "O", "O", "O", "O", "O", "O", "Sn", "Sn", "Sn", "Sn", "Sn", "Sn", "Sn", "Sn", "Sn", "Sn", "Sn", "Sn", "Sn", "Sr", "Sr", "Sr", "Sr", "Sr", "Sr", "Sr", "Sr", "Sr", "Sr", "Sr", "Sr", "Sr"], "cell": [[5.708, 0.0, 0.0], [0.0, 5.708, 0.0], [0.0, 0.0, 48.309318]], "positions": [[1.192666, 1.688506, 47.982002], [1.143794, 1.709386, 7.53756], [1.148173, 1.707098, 15.508804], [3.997794, 1.144614, 8.435856], [3.993818, 1.144694, 16.426795], [1.681594, 4.526385, 47.997129], [1.710206, 4.563386, 7.53756], [1.706961, 4.564348, 15.530527], [4.564206, 3.998614, 8.435856], [4.564846, 4.002829, 16.430381], [0.577571, 0.228931, 2.011034], [0.610417, 0.232296, 9.983385], [0.603188, 0.263771, 17.966893], [2.272239, 3.070884, 1.99989], [2.243583, 3.086296, 9.983385], [2.246902, 3.067517, 17.961709], [1.145382, 1.700584, 4.445834], [1.143794, 1.709386, 12.42921], [1.092739, 1.768141, 20.404067], [3.977625, 1.122079, 3.543048], [3.997794, 1.144614, 11.530914], [3.981856, 1.15563, 19.561893], [1.703371, 4.552489, 4.436379], [1.710206, 4.563386, 12.42921], [1.708902, 4.583743, 20.283892], [4.581628, 3.977314, 3.549005], [4.564206, 3.998614, 11.530914], [4.533699, 4.034787, 19.541382], [5.088995, 5.472442, 5.994109], [5.097583, 5.475704, 13.976739], [3.468378, 2.617327, 5.989356], [3.464417, 2.621704, 13.976739], [3.378125, 2.77433, 21.99887], [0.023706, 0.003854, 0.025473], [0.0, 0.0, 7.986708], [-0.003605, 0.010373, 15.970448], [2.854, 2.854, 7.986708], [2.855218, 2.855082, 15.969987], [-0.01407, 0.001521, 4.005289], [0.0, 0.0, 11.980062], [0.01438, 0.011733, 19.95089], [2.861517, 2.851995, 3.996745], [2.854, 2.854, 11.980062], [2.825692, 2.854574, 19.955755], [2.891812, 5.455858, 1.957563], [2.914879, 5.447484, 9.983385], [2.906874, 5.445231, 17.987968], [5.654268, 2.61026, 1.967897], [5.647121, 2.593484, 9.983385], [5.641556, 2.618931, 17.997262], [2.783749, 0.259926, 5.982887], [2.793121, 0.260516, 13.976739], [0.064605, 3.114119, 5.984865], [0.060879, 3.114516, 13.976739], [0.037191, 3.097489, 22.056307], [1.184871, 1.658209, 23.633848], [1.233996, 1.618288, 31.813343], [1.23586, 1.619398, 39.918509], [4.05484, 1.204318, 24.311084], [4.087996, 1.235712, 32.379607], [4.090901, 1.240006, 40.484569], [4.022805, 1.205803, 0.386363], [1.606696, 4.454716, 23.686011], [1.620004, 4.472288, 31.813343], [1.619428, 4.473302, 39.917366], [4.47774, 4.078424, 24.334438], [4.474004, 4.089712, 32.379607], [4.473785, 4.094162, 40.483538], [4.504327, 4.041214, 0.39127], [0.400883, 0.090911, 26.014993], [0.377557, 0.073893, 34.12308], [0.383185, 0.077879, 42.226761], [2.459178, 2.912006, 26.018113], [2.476443, 2.927893, 34.12308], [2.475306, 2.935368, 42.22909], [1.240619, 1.607916, 28.343065], [1.233996, 1.618288, 36.432818], [1.248644, 1.618433, 44.537515], [4.094755, 1.232582, 27.76529], [4.087996, 1.235712, 35.866554], [4.096222, 1.250945, 43.955656], [1.620055, 4.464007, 28.327651], [1.620004, 4.472288, 36.432818], [1.62021, 4.474181, 44.543568], [4.472454, 4.088786, 27.757797], [4.474004, 4.089712, 35.866554], [4.47389, 4.099061, 43.955728], [5.292934, 5.503723, 21.997559], [5.330793, 5.628132, 30.070325], [5.330443, 5.634107, 38.176291], [5.330617, 5.643116, 46.269328], [3.234186, 2.78031, 30.070287], [3.231557, 2.780107, 38.176291], [3.268897, 2.777298, 46.293345], [-0.013416, 0.000714, 23.995617], [0.0, 0.0, 32.096475], [0.001187, 0.002288, 40.201094], [2.864097, 2.850381, 23.990991], [2.854, 2.854, 32.096475], [2.85454, 2.856734, 40.203554], [2.836189, 2.857444, 0.027414], [0.00518, -0.004083, 28.044133], [0.0, 0.0, 36.149686], [-0.001523, 0.00804, 44.249204], [2.854037, 2.844858, 28.043803], [2.854, 2.854, 36.149686], [2.863888, 2.863908, 44.25875], [2.893085, 5.530579, 26.042518], [2.884864, 5.556154, 34.12308], [2.886494, 5.561308, 42.224961], [5.676185, 2.691254, 26.02397], [5.677136, 2.702154, 34.12308], [5.680321, 2.706523, 42.22153], [2.82148, 0.185982, 22.029171], [2.824827, 0.148094, 30.073127], [2.823136, 0.151846, 38.176291], [2.825703, 0.183495, 46.25743], [0.030978, 3.003905, 30.072642], [0.030864, 3.005846, 38.176291], [0.044743, 3.026275, 46.245835]]}}, "run_times": ["r²SCAN relaxation of a strained layer in the DFT code, 4 runs (20 atoms): 37 to 42 s each on 16 vCPUs (AMD EPYC, Intel Xeon).", "r²SCAN bands and permittivity of a strained layer in the DFT code, 2 runs (20 atoms): 55 to 86 s each on 16 vCPUs (AMD EPYC).", "r²SCAN, HSE06, dielectric-dependent hybrid and spin–orbit levels of a strained layer in the DFT code, 2 runs (20 atoms): 312 to 350 s each on 16 vCPUs (Intel Xeon).", "r²SCAN relaxation of the superlattice (120 atoms): 295 s on 16 vCPUs (Intel Xeon)."]}